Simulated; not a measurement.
{"formula": "Hf4Al3C6", "space_group": "P6_3/mmc", "property": "optical response and colour of a metal", "method": {"name": "r²SCAN", "program": "dft", "known_error": "In our tests on 21 metals, its reflectance near 633 nm missed the measured one by 4 percentage points in the median, but by 19 to 28 in copper, TiN and AuAl₂, and in an earlier test by 38 in VN."}, "notes": ["The spectrum is that of independent particles, without local fields or spin–orbit coupling. The free electrons' damping isn't calculated, but taken as 0.1 eV. The transitions between bands are smeared by 0.1 eV, and their lifetimes, which would smooth peaks and dips, are left out.", "A reflectance is a flat surface's at normal incidence, and the colour is that of its mirror reflection in daylight. They and ε are means over polarisations. The film is free-standing and has that mean ε, and the sunlight is AM1.5G. The sphere is far smaller than the wavelength, and a value for a range is a mean over photon energy. The dip is the lowest clear local minimum from 390 to 750 nm, and its place is only rough.", "The lowest plasmon is taken as the first energy at which ε₁ rises through zero with an ε₂ under 2, or under 5 if that zero is sharp. The strongest peak of energy loss can lie far higher."], "values": {"unscreened_plasma_energy_of_free_electrons_eV": 3.34, "least_unscreened_plasma_energy_over_polarisations_eV": 0.43, "polarisation_of_plasmon_and_onset": "across c", "lowest_plasmon_eV": 0.97, "interband_onset_eV": 1.01, "width_of_clear_window_above_plasmon_eV": 0.04, "reflectance_percent": {"450 nm": 36, "550 nm": 34, "633 nm": 25, "650 nm": 24}, "permittivity_at_633_nm": {"ε1": 6.7, "ε2": 4.6}, "dip_in_reflectance": {"wavelength_nm": 660, "reflectance_percent": 24}, "interband_ε2": {"0.5 eV": 0.0, "0.75 eV": 0.0, "1 eV": 3.1, "1.25 eV": 20, "1.5 eV": 14, "2 eV": 4.6, "3 eV": 9.3, "5 eV": 8.7}, "colour_CIELAB": {"L*": 64, "a*": -9, "b*": -5, "C*": 10}, "sunlight_absorbed_by_an_opaque_piece_percent": 60, "daylight_through_a_10_nm_film_percent": 47, "width_of_hyperbolic_range_eV": 0.63, "absorption_of_a_small_sphere_in_water_um2_per_um3": {"400 to 700 nm": 11, "700 to 1350 nm": 8.5}, "mean_interband_ε2_from_800_to_2500_nm": 7.8}, "structure": {"cell": {"a": 3.315, "c": 32.724}, "sites": [["Hf", "4e", 0, 0, 0.1195], ["Hf", "4f", "1/3", "2/3", 0.0397], ["Al", "2c", "1/3", "2/3", 0.25], ["Al", "4f", "1/3", "2/3", 0.6884], ["C", "2a", 0, 0, 0], ["C", "2d", "1/3", "2/3", 0.75], ["C", "4f", "1/3", "2/3", 0.167], ["C", "4f", "1/3", "2/3", 0.5825]], "relaxed_in": "r²SCAN", "starting_structure": "a guess, made by putting other elements into another crystal's structure, and relaxing or resizing it with learned potentials"}, "ground_state": {"method": "r²SCAN", "program": "dft", "energy_above_hull_meV_per_atom": 0, "magnetic_order": "none"}, "notes_on_the_results": {"notes": ["The free electrons' plasma energy is 3.34 eV (4.1 across c and 0.4 along c). The plasmon is given for light polarised across c, where the crystal conducts best. With the transitions between bands, the lowest plasmon lies at 0.97 eV, where that polarisation's ε₁ rises through zero and ε₂, with the free electrons' part, is 2.2. With such a loss a zero counts only if its width is under a fifth of its energy, and this one's width is 0.08 eV, which depends on the assumed damping. By axis, the lowest plasmons are: 0.97 eV across c and none under 8 eV (a zero at 1.70 eV is too damped) along c.", "Up to 8 eV, the mean ε₂ of the transitions between bands has local peaks of 19 at 1.3 eV, 12 at 2.6 eV and 10 at 7.3 eV. For light polarised across c, the ε₂ of the transitions between bands first reaches 1 at 1.01 eV. It stays under 1 from the plasmon up to 1.01 eV, which is a clear window of 0.04 eV, less than the transitions are smeared by.", "At 633 nm, depending on the polarisation, it reflects 23% across c and 30% along c, a contrast of 7 points.", "Between 0.5 and 5 eV, a small sphere of it in water absorbs with its most prominent peak at 0.91 eV, where its cross-section for each volume is 29 μm² per μm³ and ε is −3.6 + 2.2i for the polarisation that absorbs most. The sphere's plasmon needs ε₁ near −3.5 and a small ε₂.", "From 0.3 eV, the lowest energy that is looked at, to 0.93 eV the crystal is hyperbolic: ε₁ is negative for one polarisation and positive for another, and in both larger in size than ε₂. The loss matters least at 0.61 eV, where ε is −29 + 7.1i across c and 25 + 0.08i along c. Its upper end is set by the negative ε₁, and just beyond it ε is −1.9 + 2.2i across c."]}, "run_times": {"this_property": ["r²SCAN single point with independent-particle optics (26 atoms, 338 k-points, 140 empty bands): 43 min on 16 vCPUs (AMD EPYC)."]}}